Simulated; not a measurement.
{"formula": "C4H12N2NiO6S2", "space_group": "P2_1/c", "property": "band gap", "method": {"name": "HSE06, without phonons or spin–orbit coupling", "program": "dft", "known_error": "In our tests on 44 magnetic insulators of 3d metals, HSE06 missed the measured gap, mostly an edge of absorption, by 0.7 eV on average, and was usually too wide."}, "notes": ["The least direct gap is taken within one spin.", "Excitations within a partly filled d shell can absorb light far below this gap.", "Coordinates of k are in the reciprocal axes of the conventional cell.", "The remaining notes are on the crystal's structure and ground state.", "r²SCAN+rVV10 can choose the wrong magnetic order, or give one to a crystal that really has none."], "caution": "The crystal's structure or ground state is in some doubt; see the notes after the results.", "values": {"band_gap_eV": 5.13, "gap_type": "between opposite spins", "valence_top_at": "zone-boundary point k = (0.5, 0, 0)", "conduction_bottom_at": "zone-boundary point k = (0.5, 0, 0)", "least_direct_gap_eV": 5.92, "least_direct_gap_at": "zone-boundary point k = (0.5, 0, 0)"}, "structure": {"cell": {"a": 5.024, "b": 8.094, "c": 11.946, "beta": 106.5}, "sites": [["N", "4e", 0.0741, 0.2492, 0.9961], ["H", "4e", 0.0056, 0.263, 0.2752], ["H", "4e", 0.1107, 0.7019, 0.0511], ["H", "4e", 0.1153, 0.1997, 0.5772], ["H", "4e", 0.2798, 0.0555, 0.4361], ["H", "4e", 0.3261, 0.1816, 0.2669], ["H", "4e", 0.4883, 0.2281, 0.4964], ["Ni", "2a", 0, 0, 0], ["C", "4e", 0.228, 0.2418, 0.8188], ["C", "4e", 0.2845, 0.1903, 0.4415], ["O", "4e", 0.24, 0.5646, 0.3893], ["O", "4e", 0.2578, 0.5096, 0.1899], ["O", "4e", 0.3401, 0.546, 0.6467], ["S", "4e", 0.354, 0.0394, 0.8122]], "relaxed_in": "r²SCAN+rVV10", "starting_structure": "a measured one from the Crystallography Open Database"}, "ground_state": {"method": "r²SCAN+rVV10", "program": "dft", "energy_above_hull_meV_per_atom": 166, "band_gap_eV": 2.73, "magnetic_order": "ferromagnetic", "kind_of_order_is_decided_in_this_method": false}, "notes_on_the_results": {"notes": ["The valence top is in the majority spin, and the conduction bottom in the other.", "The remaining notes are on the crystal's structure and ground state.", "The magnetic order is undecided, since the lowest states are too close to rank with confidence."]}, "run_times": {"this_property": ["HSE06 single point with band energies (54 atoms, 16 k-points, bands at 4 k-points, spin-polarised): 84 s on 16 vCPUs (AMD EPYC)."]}}